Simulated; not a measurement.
{"formula": "La5P4Se", "space_group": "Immm", "property": "surface energy and work function", "of": {"face": "(0 1 1)", "terminations": ["La, with P at 0.55 Å, La at 1.13 Å, P at 1.72 Å, La at 2.29 Å, P at 2.87 Å, La at 3.46 Å and P at 4.04 Å beneath it as cut", "Se, with La at 0.62 Å beneath it as cut"]}, "method": {"name": "r²SCAN+rVV10 on a slab", "program": "dft", "known_error": "In our r²SCAN tests, work functions were 0.2 eV too low on average and up to 0.7 (37 faces of 16 crystals), and five elements' mean surface energies within 21% of measurement; compounds' are untested."}, "notes": ["The surface stress is rough: in our test on one face of a metal, it went from 0.8 to 1.9 N/m with the mesh and the thickness.", "The cut breaks 8.4 La–P (3.02 to 3.03 Å) and 6.3 La–Se (3.02 to 3.12 Å) bonds per nm², for the two new faces together.", "The slab's two sides differ, so its energy and stress are their means, and any pair of numbers is in the order of the terminations.", "The slab is bare and stoichiometric. A learned potential (PET-OMat) chose its cut and starting positions, from which r²SCAN+rVV10 relaxed it, with its middle held. A reconstruction may have been missed, and no other thickness was tried."], "values": {"mean_surface_energy_J_per_m2": 1.15, "work_function_eV": [2.59, 4.07], "mean_tensile_surface_stress_averaged_over_directions_N_per_m": 0.5, "outer_atoms_move_out_from_slab_middle_A": [{"La": -0.2}, {"Se": -0.04}]}, "structure": {"cell": {"a": 4.275, "b": 6.05, "c": 21.429}, "sites": [["La", "2a", 0, 0, 0], ["La", "4i", 0, 0, 0.1996], ["La", "4i", 0, 0, 0.3942], ["P", "4j", 0.5, 0, 0.0988], ["P", "4j", 0.5, 0, 0.2998], ["Se", "2d", 0.5, 0, 0.5]], "relaxed_in": "r²SCAN+rVV10", "starting_structure": "a calculated one from the Alexandria database", "slab": {"atoms": 30, "thickness_A": 17.5, "surface_cell": {"a": 4.28, "b": 11.34, "gamma": 79.1}}}, "ground_state": {"method": "r²SCAN+rVV10", "program": "dft", "energy_above_hull_meV_per_atom": 3, "magnetic_order": "none"}, "notes_on_the_results": {"notes": ["Another cut of this face gives 1.06 J/m²."]}, "run_times": {"this_property": ["The learned potential PET-OMat, first guess at the structure, which DFT may not use (10 atoms): 10 s on 4 vCPUs (AMD EPYC).", "The learned potential PET-OMat, screening and relaxations of candidate slabs, 3 runs (at most 112 atoms): from 29 s (1 face) to 3.2 min (14 faces) on 16 vCPUs (AMD EPYC), summing to 4.4 min.", "r²SCAN+rVV10 relaxation in a fixed cell, 4 runs (cell with vacuum): from 24 s (20 atoms, 30 k-points, 4 steps) to 4.1 min (60 atoms, 20 k-points, 5 steps) on 16 vCPUs, summing to 8.3 min.", "r²SCAN+rVV10 single point, 8 runs: from 47 s (10 atoms, 858 k-points) to 2.7 min (60 atoms, 35 k-points, cell with vacuum) on 16 vCPUs, summing to 12 min.", "Together these used 6.6 vCPU-hours.", "These runs were for 4 cuts of its faces together."]}}